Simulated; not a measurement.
{"formula": "Ca2Pt3O8", "space_group": "R-3m", "property": "point defect", "of": {"defect": "Y on Ca's site"}, "method": {"name": "HSE06 supercell at one k-point, with the atoms held where r²SCAN left them after a search in PBEsol, and corrected for its size", "program": "VASP 6.6.1, with our DFT code for the band gap and the permittivities, and pydefect 0.10.1 for the correction", "known_error": "Twenty donors' levels were 0.13 eV from measured ones on average, but the eight deeper than 0.1 eV were 0.3 off and the worst 1.2."}, "notes": ["Charges from +1 to −1 were calculated, in a supercell of 78 atoms whose images lie 10.8 Å apart. There, at one mean-value k-point, away from Γ, VASP relaxed ten defect structures with PBEsol, and then, with r²SCAN, the best at each charge that the defect held. A relaxation stops, often at its first step in the second functional, once it is predicted to gain under 4 meV more in the first or 8 meV in the second, and that gain is counted. One that runs out of steps may have up to 50 meV left. The size correction (after Kumagai and Oba) uses a static permittivity of 7.4 to 9.5 by axis.", "Only the nearest neighbours are listed, so longer bonds may be left out.", "In such a compound of Pt, HSE06's gap may be too wide as well as too narrow, and the levels' depths err with it.", "The remaining notes are on the crystal's structure and ground state.", "In our tests on compounds of Rh, Ir, Pd, Pt or Au with oxygen or a halogen, the gap in r²SCAN was typically 30 to 50% narrower than HSE06's, which may itself be too wide."], "caution": "Some of these results are doubtful; see the notes after them.", "values": {"host_band_gap_eV": 2.91, "stable_charges": [1, 0], "further_charges_may_be_stable": true, "transition_levels": [{"charges": "+1/0", "above_valence_band_eV": 2.04, "below_conduction_band_eV": 0.87}]}, "structure": {"cell": {"a": 6.223, "c": 15.366}, "sites": [["Ca", "6c", 0, 0, 0.3548], ["Pt", "9d", 0.5, 0, 0.5], ["O", "6c", 0, 0, 0.1045], ["O", "18h", 0.149, 0.851, 0.2377]], "relaxed_in": "r²SCAN", "starting_structure": "a measured one from the Crystallography Open Database"}, "ground_state": {"method": "r²SCAN", "program": "our DFT code", "energy_above_hull_meV_per_atom": 0, "magnetic_order": "none"}, "notes_on_the_results": {"notes": ["VASP then ran HSE06 on two of the defect's structures and on the perfect cell, with the atoms held. Those are the states that were stable in r²SCAN or might become so, and the hybrid hasn't tested any other charge. The valence-band top is the perfect cell's highest level, moved by r²SCAN's step from its k-point to the true top, and the gap of 2.9 eV is HSE06's by our DFT code. These values leave out spin–orbit coupling, which widens the ground state's gap by 0.06 eV.", "As the Fermi level rises through the gap, the defect's charge goes from +1 to 0. (+1/0) lies 2.04 eV above the valence-band top and 0.87 eV below the conduction-band bottom. No negative state was found to be stable in the gap (but no starting structure put a second electron into the first one's distortion).", "Counting from the valence-band top, the study from r²SCAN's energies, in the same gap, has (+1/0) at 1.96 eV. That study's energy at a charge of 0 isn't plain r²SCAN's, whose self-interaction tends to spread a carrier. The trapped electron's energy is taken from its orbital, as calculated in the same structure without that carrier.", "At a charge of +1, it has 6 O at 2.23 to 2.34 Å, where Ca had 6 O at 2.29 to 2.41 Å. At a charge of 0, with one unpaired electron and 65% of the atoms' spin on one Pt, it has 6 O at 2.24 to 2.35 Å, where Ca had 6 O at 2.29 to 2.41 Å.", "With self-interaction taken out, the study in r²SCAN traps an electron 0.95 eV from the conduction-band bottom, at a charge of 0. Methods can differ by half an eV or more on such a carrier, even on one structure.", "At a charge of −1 the extra electrons spread widely from each of the search's usual starting structures that settled in PBEsol, whose conduction band lies too low. So four distorted starting structures were relaxed again at a k-point where that band lies 0.14 eV higher. None gave a settled structure with those electrons localised in the gap. A DX centre isn't ruled out.", "The remaining notes are on the crystal's structure and ground state.", "Learned potentials relaxed some other structures of this formula and put them higher, and DFT didn't calculate them, so one may still be lower."]}, "run_times": {"this_property": ["Our DFT code, r²SCAN single point (13 atoms, 4×4×4 k-mesh): 6 s on 4 vCPUs (AMD EPYC).", "Our DFT code, HSE06 single point with band energies (13 atoms, 108 k-points, bands at 2 k-points): 61 s on 16 vCPUs (AMD EPYC).", "Our DFT code, r²SCAN single point with band energies (13 atoms, 5×5×5 k-mesh, bands at 4 k-points): 7 s on 4 vCPUs (AMD EPYC).", "Our DFT code, r²SCAN DFPT Γ-point phonons, permittivity and Born charges with their ground state (13 atoms, 108 k-points, further k-points of its own for the field's response): 32 s on 16 vCPUs (AMD EPYC).", "pydefect, finite-size charge corrections, 18 runs: 2 to 4 s each on 4 vCPUs (AMD EPYC), summing to 45 s.", "Its runs, timed or not, include those on the perfect crystal, and the semilocal search for the defect's structures."]}}